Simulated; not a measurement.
{"formula": "Sr4LaMn5O13", "space_group": "Pm", "property": "relaxed structure and formation energy", "method": {"name": "r²SCAN+U (U = 1.7 eV on Mn)", "program": "dft", "known_error": "On oxides and halides with a U in our tests, it missed measured formation enthalpies by 0.03 eV per atom and volumes by 1% on average. Its competing phases and elements may have used any of our builds. Put on one zero, their energies agreed within 0.13 meV per atom in nine of ten, but about one magnetic run in fifty ended in another state."}, "notes": ["A learned potential took the relaxation's first steps, and DFT finished it. No distortion of lower symmetry was looked for, except any that an order of spins or orbitals brings, so the crystal may be unstable against one.", "The hull is built from a list of measured and predicted phases of these elements, in the same method. Most of those were relaxed by a learned potential and then loosely by DFT, which in a few left the potential's cell as it was.", "The energies of the metals with a U, and of O₂, F₂ and Cl₂, each have a shift that is fitted to measured formation enthalpies.", "A label such as Sr1 counts that element's sites, in the structure's order.", "The formation energy is relative to fcc Sr (ferromagnetic in r²SCAN, unlike the real metal; the moments lower that metal by about 8 meV per Sr atom), double hcp La, Mn's fitted energy and O₂'s fitted energy.", "Its gap is called direct or indirect in the zone of the magnetic cell, which is twice as large as the crystal's primitive cell and folds its bands.", "In our tests on oxides, the gap in r²SCAN with a U missed measured ones by 0.5 eV on average, and was about as often too wide as too narrow.", "r²SCAN+U can choose the wrong magnetic order, or give one to a crystal that really has none."], "caution": "Some of these results are doubtful; see the notes after them.", "structure": {"cell": {"a": 8.758, "b": 3.819, "c": 8.625, "beta": 88.79}, "sites": [["Sr", "1a", 0, 0, 0], ["Sr", "1a", 0.1576, 0, 0.6026], ["Sr", "1a", 0.3724, 0, 0.2242], ["Sr", "1a", 0.7592, 0, 0.4372], ["La", "1a", 0.5974, 0, 0.8372], ["Mn", "1b", 0.0682, 0.5, 0.3152], ["Mn", "1b", 0.2863, 0.5, 0.9112], ["Mn", "1b", 0.4648, 0.5, 0.5287], ["Mn", "1b", 0.6865, 0.5, 0.127], ["Mn", "1b", 0.881, 0.5, 0.7186], ["O", "1a", 0.0406, 0, 0.3022], ["O", "1a", 0.3072, 0, 0.8876], ["O", "1a", 0.4556, 0, 0.5564], ["O", "1a", 0.7086, 0, 0.1301], ["O", "1a", 0.8713, 0, 0.72], ["O", "1b", 0.1065, 0.5, 0.7978], ["O", "1b", 0.1674, 0.5, 0.1197], ["O", "1b", 0.275, 0.5, 0.4268], ["O", "1b", 0.4855, 0.5, 1.0034], ["O", "1b", 0.5919, 0.5, 0.3225], ["O", "1b", 0.6395, 0.5, 0.6559], ["O", "1b", 0.8004, 0.5, 0.9311], ["O", "1b", 0.9469, 0.5, 0.5057]], "relaxed_in": "r²SCAN+U (U = 1.7 eV on Mn)", "before_relaxation": {"source": "a calculated one from the Materials Project", "space_group": "Pm", "cell": {"a": 8.796, "b": 3.894, "c": 8.843, "beta": 90.61}, "sites": [["Sr", "1a", 0, 0, 0], ["Sr", "1a", 0.1635, 0, 0.5997], ["Sr", "1a", 0.3794, 0, 0.2201], ["Sr", "1a", 0.7709, 0, 0.4327], ["La", "1a", 0.6052, 0, 0.8342], ["Mn", "1b", 0.0795, 0.5, 0.3117], ["Mn", "1b", 0.2863, 0.5, 0.9104], ["Mn", "1b", 0.4791, 0.5, 0.5235], ["Mn", "1b", 0.6865, 0.5, 0.1252], ["Mn", "1b", 0.8858, 0.5, 0.7163], ["O", "1a", 0.0505, 0, 0.2942], ["O", "1a", 0.3115, 0, 0.8773], ["O", "1a", 0.468, 0, 0.5646], ["O", "1a", 0.7116, 0, 0.1318], ["O", "1a", 0.8754, 0, 0.7199], ["O", "1b", 0.101, 0.5, 0.7895], ["O", "1b", 0.1777, 0.5, 0.1152], ["O", "1b", 0.2827, 0.5, 0.4304], ["O", "1b", 0.4912, 0.5, 0.9917], ["O", "1b", 0.5911, 0.5, 0.3201], ["O", "1b", 0.6595, 0.5, 0.6571], ["O", "1b", 0.8028, 0.5, 0.9391], ["O", "1b", 0.9544, 0.5, 0.4918]]}}, "values": {"formation_energy_eV_per_atom": -2.696, "energy_above_hull_meV_per_atom": 2, "band_gap_eV": 1.28, "gap_is_direct": false, "least_direct_gap_eV": 1.37, "density_g_per_cm3": 5.6, "volume_Å3_per_atom": 12.54, "magnetic_order": "antiferromagnetic", "kind_of_order_is_decided_in_this_method": true, "net_moment_μB_per_formula_unit": 0.0, "dimensions_of_bonding": 3, "is_polar": true, "nearest_neighbours_Å": {"Mn–O": 1.86, "La–O": 2.49, "Sr–O": 2.58}, "neighbours": {"Sr1, Sr2 and Sr4": "10 O at 2.58 to 2.87 Å", "Sr3": "12 O at 2.71 to 3.04 Å [SrO₁₂ cuboctahedron]", "La": "10 O at 2.49 to 2.74 Å", "Mn1, Mn2, Mn3 and Mn4": "5 O at 1.86 to 2.08 Å [MnO₅ square pyramid]", "Mn5": "6 O at 1.91 to 2.19 Å [MnO₆ octahedron, uneven bonds, angles 84 to 93°]", "O1, O7, O8, O10 and O13": "2 Mn at 1.86 to 2.08 Å (164 to 180° apart) and 4 Sr at 2.60 to 2.97 Å", "O2, O3 and O4": "2 Mn at 1.92 to 1.93 Å (164 to 168° apart), 1 La at 2.57 to 2.74 Å and 3 Sr at 2.63 to 3.04 Å", "O5": "2 Mn at 1.91 Å (175° apart), 1 La at 2.58 Å and 3 Sr (1 at 2.65, 1 at 2.68 and 1 at 2.69 Å)", "O6": "2 Mn at 1.87 and 2.10 Å (167° apart) and 4 Sr (2 at 2.58 and 2 at 2.74 Å)", "O9 and O12": "2 Mn at 1.93 to 2.08 Å (170 to 173° apart), 2 La at 2.57 to 2.74 Å and 2 Sr at 2.66 to 2.86 Å", "O11": "2 Mn at 1.90 and 2.19 Å (159° apart), 2 La at 2.49 Å and 2 Sr at 2.87 Å"}, "shortest_distances_of_other_pairs_Å": {"Sr–Mn": 3.23, "La–Mn": 3.25, "Mn–Mn": 3.62, "Sr–Sr": 3.67, "Sr–La": 3.7, "La–La": 3.82}, "lowest_mixture_of_other_formulas": [{"formula": "Sr2Mn2O5", "space_group": "Pbam", "share_of_atoms": 0.783, "formation_energy_eV_per_atom": -2.611, "structure_is_from": "the Materials Project"}, {"formula": "LaMnO3", "space_group": "Pnma", "share_of_atoms": 0.217, "formation_energy_eV_per_atom": -3.01, "structure_is_from": "the Materials Project"}], "energy_above_that_mixture_meV_per_atom": 2}, "notes_on_the_results": {"notes": ["Through their 10 O, Sr1 and Sr4 each share faces with 4 Sr, 1 La and 4 Mn, edges with 1 Sr and 4 Mn, and corners with 7 Sr and 3 La. Through its 10 O, Sr2 shares faces with 5 Sr and 4 Mn, edges with 1 La and 4 Mn, and corners with 9 Sr and 1 La. Through its 12 O, Sr3 shares faces with 5 Sr, 1 La and 8 Mn, and corners with 9 Sr and 3 La. Through its 10 O, La shares faces with 3 Sr, 2 La and 4 Mn, edges with 1 Sr and 4 Mn, and corners with 10 Sr. Through its 5 to 6 O, each Mn shares faces with 2 to 6 Sr and 0 to 2 La, edges with 0 to 4 Sr and 0 to 2 La, and corners with 5 to 6 Mn (Mn–O–Mn 159 to 180°).", "No other structure of this formula was found to lie lower.", "Occupations of the d shells' natural orbitals, out of 1 for each spin, with U = 1.7 eV on Mn: Mn1, majority 1.00, 0.99 × 2, 0.94, 0.48 and minority 0.25, 0.14, 0.12, 0.10 × 2; Mn2, majority 1.00, 0.99 × 2, 0.93, 0.50 and minority 0.25, 0.14, 0.11, 0.10 × 2; Mn3, majority 1.00, 0.99 × 2, 0.94, 0.49 and minority 0.25, 0.14, 0.11, 0.10 × 2; Mn4, majority 1.00, 0.99 × 2, 0.94, 0.48 and minority 0.25, 0.14, 0.12, 0.10 × 2. Other sites are left out.", "The electrons with a U may settle in several states, and this is the lowest that a search found in this cell."]}, "run_times": {"relaxation_and_ground_state": ["The learned potential PET-OMat, first guess at the structure, which DFT may not use (23 atoms): 12 s on 4 vCPUs (AMD EPYC).", "r²SCAN+U single point, 2 runs (23 atoms, 36 k-points, spin-polarised): 32 to 39 s each on 4 vCPUs (AMD EPYC).", "r²SCAN+U single point, 55 runs (spin-polarised): from 14 s (23 atoms, 72 k-points, light settings) to 2.0 min (46 atoms, 96 k-points) on 16 vCPUs (AMD EPYC), summing to 27 min.", "r²SCAN+U search for the lowest filling of the orbitals (23 atoms, 8 k-points, spin-polarised, light settings): 70 s on 4 vCPUs (AMD EPYC).", "r²SCAN+U search for the lowest filling of the orbitals (46 atoms, 9 k-points, spin-polarised, light settings): 18 s on 16 vCPUs (AMD EPYC).", "r²SCAN+U relaxation, 7 runs (spin-polarised): from 40 s (46 atoms, 18 k-points, 6 steps) to 2.4 min (23 atoms, 126 k-points, 13 steps) on 16 vCPUs (AMD EPYC), summing to 7.5 min.", "r²SCAN+U single point with band energies, 3 runs (46 atoms, 96 k-points, spin-polarised): from 79 s (bands at 22 k-points) to 2.2 min (bands at 60 k-points) on 16 vCPUs (AMD EPYC), summing to 5.5 min.", "Together these used 11 vCPU-hours."]}}